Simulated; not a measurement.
{"material": "amorphous Ba₀.₆Ta₀.₄O₁.₆ on monolayer MoSe₂", "family": "amorphous insulators on monolayer channels", "design": {"channel": "MoSe2", "host": "Ba", "guest": "Ta", "share": 0.4, "nitrogen": 0}, "what": "one cell of amorphous Ba₀.₆Ta₀.₄O₁.₆", "formula": "Ba21Ta14O56", "method": "Quenched from the melt with the learned potential PET-MAD, which also gave the vibrations, and relaxed with its cell in r²SCAN (our DFT code). The gap with vibrations is from one snapshot, so its difference from the gap at rest is noisy. A gap is at Γ. It passes over one filled level for every 20 anions, and up to as many empty ones that are spread over fewer than ten atoms. The optical permittivity is from r²SCAN in VASP.", "check_against_measurements": {"summary": "This method failed its check, against 20 barriers for holes by photoemission on MoS₂ and WS₂ of one or more layers. A change of insulator was 1.31 eV off (root mean square), where 0.5 was allowed and predicting no change gives 1.28. The values were 1.0 eV off, and the worst, one each of TiO₂ and ZnO, 2.5 eV. Three changes of channel on silica were 0.95 eV off, against 0.57. Six conduction edges by internal photoemission were from 0.4 eV too low to 1.4 eV too high. These figures are from before hydrogen was tethered to the anions in the melt. The channel's gap, which the barrier for electrons subtracts, is unchecked, as are the density, the permittivity and the bonds.", "properties": {}}, "caveats": ["By our own rule, a cell is partly crystallised if its cations' strongest Bragg peak is over half a perfect crystal's. Glassy ones have 0.15 to 0.4 of it, and some lie between.", "The hybrid's gaps of these glasses can miss those of real films by about 2 eV either way. Silica's is 9.9 eV against a measured 8.9 (Afanas'ev and Stesmans, 2000)."], "quench_ps": 13.8, "partly_crystallised": false, "density_g_cm3": 5.868, "optical_permittivity_zz": 3.232, "gap_ev": {"r2scan": 3.943, "hse06": 4.891, "dielectric_dependent_pbe0": 6.148, "dielectric_dependent_pbe0_with_vibrations": 5.955}, "cations": {"Ba": {"anions_around": 6.238, "median_bond_angstrom": 2.728}, "Ta": {"anions_around": 4.929, "median_bond_angstrom": 1.892}}, "largest_force_left_ev_angstrom": 0.06, "structure_from_learned_potential": {"lattice_angstrom": [[12.161, 0.0, 0.0], [0.0, 12.161, 0.0], [0.0, 0.0, 12.161]], "sites_fractional": [["O", 0.3868, 0.7047, 0.3153], ["Ba", 0.8364, 0.5303, 0.6554], ["O", 0.6565, 0.3294, 0.3577], ["O", 0.7331, 0.1743, 0.1731], ["Ta", 0.2507, 0.0863, 0.0328], ["Ta", 0.0989, 0.3434, 0.5382], ["O", 0.0552, 0.2886, 0.9085], ["O", 0.2447, 0.4186, 0.8639], ["Ba", 0.3331, 0.367, 0.0861], ["O", 0.554, 0.8834, 0.5248], ["Ba", 0.334, 0.9005, 0.2585], ["O", 0.5372, 0.6235, 0.6932], ["O", 0.2396, 0.651, 0.6552], ["O", 0.6766, 0.2768, 0.9265], ["O", 0.2711, 0.9589, 0.6223], ["Ba", 0.019, 0.7715, 0.2689], ["Ta", 0.6561, 0.2615, 0.7735], ["O", 0.5046, 0.2607, 0.175], ["O", 0.5266, 0.117, 0.4647], ["O", 0.9655, 0.289, 0.4911], ["O", 0.9624, 0.4819, 0.99], ["Ba", 0.4306, 0.3043, 0.4062], ["Ta", 0.6494, 0.2937, 0.2102], ["O", 0.4169, 0.7545, 0.1029], ["Ba", 0.9261, 0.6909, 0.9441], ["O", 0.2027, 0.0639, 0.4025], ["Ba", 0.3406, 0.2658, 0.7621], ["O", 0.7806, 0.1921, 0.72], ["O", 0.1271, 0.6221, 0.8513], ["Ba", 0.0772, 0.1886, 0.2861], ["O", 0.7125, 0.4132, 0.1386], ["Ba", 0.7569, 0.2172, 0.5033], ["O", 0.6192, 0.865, 0.783], ["O", 0.1537, 0.4731, 0.0561], ["Ba", 0.0002, 0.1357, 0.7691], ["O", 0.0906, 0.4991, 0.56], ["O", 0.6932, 0.4187, 0.7503], ["Ba", 0.6345, 0.494, 0.954], ["O", 0.3634, 0.9904, 0.0713], ["O", 0.1273, 0.9825, 0.1258], ["Ta", 0.5536, 0.4534, 0.6412], ["O", 0.9216, 0.6165, 0.1545], ["Ba", 0.8691, 0.282, 0.0277], ["O", 0.54, 0.1575, 0.7929], ["O", 0.5954, 0.9064, 0.0264], ["O", 0.9719, 0.3775, 0.2126], ["Ba", 0.5595, 0.6802, 0.4708], ["Ta", 0.0114, 0.9646, 0.0173], ["O", 0.4042, 0.4885, 0.2751], ["O", 0.219, 0.1898, 0.1427], ["O", 0.1122, 0.5756, 0.2618], ["Ba", 0.548, 0.1128, 0.0092], ["O", 0.1488, 0.8339, 0.4359], ["O", 0.0325, 0.9974, 0.5837], ["Ba", 0.7229, 0.8457, 0.195], ["O", 0.7455, 0.0097, 0.4303], ["Ta", 0.1645, 0.9658, 0.5121], ["O", 0.013, 0.8742, 0.8928], ["Ta", 0.647, 0.7193, 0.7573], ["O", 0.4511, 0.5416, 0.0613], ["O", 0.9976, 0.7002, 0.666], ["O", 0.4316, 0.4671, 0.5469], ["O", 0.9212, 0.8693, 0.101], ["Ta", 0.0935, 0.4336, 0.9018], ["Ba", 0.2562, 0.5785, 0.4248], ["Ta", 0.0301, 0.5038, 0.1519], ["O", 0.4813, 0.4222, 0.784], ["Ba", 0.7818, 0.5395, 0.3078], ["O", 0.6646, 0.5047, 0.5379], ["Ba", 0.1904, 0.8542, 0.7907], ["Ba", 0.8667, 0.85, 0.5363], ["O", 0.5496, 0.9373, 0.2868], ["O", 0.5496, 0.6949, 0.9111], ["Ba", 0.4751, 0.9825, 0.6953], ["O", 0.0241, 0.4639, 0.7582], ["O", 0.8313, 0.7466, 0.3593], ["O", 0.6034, 0.6389, 0.2386], ["O", 0.7555, 0.6436, 0.8376], ["O", 0.1521, 0.0391, 0.9182], ["Ta", 0.4563, 0.6146, 0.2008], ["O", 0.5785, 0.2968, 0.6202], ["O", 0.1966, 0.3312, 0.423], ["O", 0.1484, 0.2579, 0.6526], ["Ta", 0.5938, 0.9887, 0.4229], ["Ta", 0.1029, 0.5982, 0.6966], ["Ba", 0.3628, 0.5912, 0.8365], ["O", 0.728, 0.7244, 0.6267], ["O", 0.9293, 0.086, 0.9849], ["O", 0.3862, 0.8605, 0.8682], ["O", 0.3419, 0.1831, 0.9544], ["Ta", 0.4843, 0.8166, 0.9782]]}, "structure_after_r2scan": {"lattice_angstrom": [[12.024, 0.256, -0.117], [0.256, 12.384, -0.026], [-0.117, -0.026, 12.003]], "sites_fractional": [["O", 0.3903, 0.7054, 0.3147], ["Ba", 0.8333, 0.5227, 0.6511], ["O", 0.6596, 0.3258, 0.357], ["O", 0.7421, 0.1743, 0.1691], ["Ta", 0.2642, 0.0785, 0.0206], ["Ta", 0.0967, 0.3527, 0.5389], ["O", 0.0531, 0.2959, 0.909], ["O", 0.2469, 0.4165, 0.8757], ["Ba", 0.3346, 0.361, 0.0841], ["O", 0.5923, 0.8946, 0.527], ["Ba", 0.3306, 0.8975, 0.2543], ["O", 0.5301, 0.6215, 0.6958], ["O", 0.2303, 0.6627, 0.664], ["O", 0.6727, 0.2827, 0.9298], ["O", 0.2829, 0.9526, 0.6014], ["Ba", 0.994, 0.7652, 0.2932], ["Ta", 0.6537, 0.2689, 0.7735], ["O", 0.5062, 0.2534, 0.1737], ["O", 0.532, 0.1157, 0.4542], ["O", 0.9537, 0.3182, 0.4979], ["O", 0.9576, 0.4914, 0.9897], ["Ba", 0.4368, 0.3088, 0.4097], ["Ta", 0.651, 0.2892, 0.2076], ["O", 0.4082, 0.7522, 0.0989], ["Ba", 0.9286, 0.701, 0.9419], ["O", 0.1753, 0.054, 0.3927], ["Ba", 0.3453, 0.2725, 0.7585], ["O", 0.7844, 0.1992, 0.7269], ["O", 0.1231, 0.6157, 0.8595], ["Ba", 0.0803, 0.201, 0.2771], ["O", 0.7082, 0.4088, 0.1398], ["Ba", 0.7598, 0.2176, 0.5077], ["O", 0.636, 0.8636, 0.7719], ["O", 0.1478, 0.4681, 0.0676], ["Ba", 0.0085, 0.1412, 0.7722], ["O", 0.101, 0.5064, 0.5615], ["O", 0.6927, 0.4226, 0.7498], ["Ba", 0.6332, 0.4988, 0.957], ["O", 0.3822, 0.9759, 0.0576], ["O", 0.1537, 0.9665, 0.1112], ["Ta", 0.5459, 0.462, 0.6416], ["O", 0.9036, 0.6243, 0.1573], ["Ba", 0.8697, 0.2872, 0.026], ["O", 0.5466, 0.1602, 0.7877], ["O", 0.5979, 0.8983, 0.0216], ["O", 0.9607, 0.3912, 0.2181], ["Ba", 0.5827, 0.6958, 0.4591], ["Ta", 0.0196, 0.9619, 0.0235], ["O", 0.4022, 0.4894, 0.2737], ["O", 0.2261, 0.1762, 0.1343], ["O", 0.0997, 0.5819, 0.2685], ["Ba", 0.5661, 0.1067, 0.0057], ["O", 0.1597, 0.8223, 0.4273], ["O", 0.038, 0.9717, 0.5955], ["Ba", 0.7183, 0.8106, 0.1827], ["O", 0.7615, 0.0185, 0.4252], ["Ta", 0.1617, 0.9534, 0.5038], ["O", 0.0146, 0.8816, 0.8922], ["Ta", 0.6406, 0.7161, 0.7659], ["O", 0.4406, 0.5399, 0.0553], ["O", 0.9826, 0.6988, 0.6763], ["O", 0.4133, 0.4627, 0.5572], ["O", 0.9309, 0.8738, 0.109], ["Ta", 0.0926, 0.437, 0.9057], ["Ba", 0.2596, 0.5915, 0.431], ["Ta", 0.0191, 0.5117, 0.1552], ["O", 0.4839, 0.4208, 0.7897], ["Ba", 0.778, 0.5184, 0.3164], ["O", 0.6512, 0.5027, 0.5312], ["Ba", 0.1871, 0.8606, 0.7741], ["Ba", 0.8384, 0.852, 0.5664], ["O", 0.5612, 0.9229, 0.2852], ["O", 0.5373, 0.7074, 0.909], ["Ba", 0.4832, 0.9863, 0.6891], ["O", 0.028, 0.4643, 0.755], ["O", 0.7997, 0.7359, 0.381], ["O", 0.6017, 0.6262, 0.2288], ["O", 0.7519, 0.6439, 0.8512], ["O", 0.1626, 0.0455, 0.9043], ["Ta", 0.4508, 0.6113, 0.1975], ["O", 0.5766, 0.3034, 0.618], ["O", 0.1885, 0.3269, 0.4198], ["O", 0.1468, 0.2611, 0.6507], ["Ta", 0.6109, 0.992, 0.4136], ["Ta", 0.0981, 0.6013, 0.7009], ["Ba", 0.3591, 0.5916, 0.8468], ["O", 0.7234, 0.7035, 0.6337], ["O", 0.9456, 0.0924, 0.001], ["O", 0.3846, 0.8733, 0.8538], ["O", 0.3555, 0.1744, 0.9493], ["Ta", 0.4692, 0.8317, 0.9813]]}, "run_times": ["r²SCAN and HSE06 on the channel in our DFT code, 2 runs (3 to 12 atoms): 10 to 58 s each on 16 vCPUs (AMD EPYC).", "melt, quench and vibrations of the glass with PET-MAD, 6 runs (91 atoms): 1,327 to 1,896 s each on 4 vCPUs (AMD EPYC).", "r²SCAN relaxation of the glass in our DFT code, 6 runs (91 atoms): 195 to 1,430 s each on 16 vCPUs (AMD EPYC, Intel Xeon).", "levels of the glass in our DFT code, once with HSE06 and twice with dielectric-dependent PBE0, 6 runs (91 atoms): 225 to 419 s each on 16 vCPUs (AMD EPYC).", "melt and quench of the film with PET-MAD, 16 runs (129 atoms): 1,557 to 2,532 s each on 4 vCPUs (AMD EPYC).", "relaxation of the sheet on the film with PET-MAD and D3, 16 runs (165 atoms): 388 to 920 s each on 4 vCPUs (AMD EPYC).", "r²SCAN+rVV10 relaxation of the stack in our DFT code, 16 runs (165 atoms): 110 to 252 s each on 16 vCPUs (AMD EPYC, Intel Xeon)."]}